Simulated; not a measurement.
{"formula": "B2CS", "space_group": "I-42d", "property": "point defect", "of": {"defect": "interstitial S"}, "method": {"name": "HSE06 supercell at one k-point, with the atoms held where r²SCAN left them after a search in PBEsol, and corrected for its size", "program": "VASP 6.6.1, with our DFT code for the band gap and the permittivities, and pydefect 0.10.1 for the correction"}, "notes": ["Charges from +2 to −2 were calculated, in a supercell of 96 atoms whose images lie 9.7 Å apart. There, at one mean-value k-point, away from Γ, VASP relaxed 16 defect structures with PBEsol, and then, with r²SCAN, the best at each charge that the defect held. A relaxation stops, often at its first step in the second functional, once it is predicted to gain under 4 meV more in the first or 8 meV in the second, and that gain is counted. One that runs out of steps may have up to 50 meV left. The size correction (after Kumagai and Oba) uses a static permittivity of 8.2 to 9.3 by axis.", "Each charge's spin was chosen at a k-point that splits degenerate levels, and in PBEsol unless another came close there, so a higher one may be the true one. Only its likeliest places were calculated, so a lower one may have been missed. Only the nearest neighbours are listed, so longer bonds may be left out.", "The remaining notes are on the crystal's structure and ground state.", "The gap in r²SCAN is typically 20 to 30% too narrow, by our tests."], "values": {"host_band_gap_eV": 2.22, "stable_charges": [1, 0], "transition_levels": [{"charges": "+1/0", "above_valence_band_eV": 1.06, "below_conduction_band_eV": 1.16}]}, "structure": {"cell": {"a": 4.149, "c": 8.201}, "sites": [["B", "8d", 0.1853, 0.25, 0.125], ["C", "4a", 0, 0, 0], ["S", "4b", 0, 0, 0.5]], "relaxed_in": "r²SCAN", "starting_structure": "a calculated one from the Alexandria database"}, "ground_state": {"method": "r²SCAN", "program": "our DFT code", "energy_above_hull_meV_per_atom": 75, "magnetic_order": "none"}, "notes_on_the_results": {"notes": ["VASP then ran HSE06 on two of the defect's structures and on the perfect cell, with the atoms held. Those are the states that were stable in r²SCAN or might become so, and the hybrid hasn't tested any other charge. The valence-band top is the perfect cell's highest level, moved by r²SCAN's step from its k-point to the true top, and the gap of 2.2 eV is HSE06's by our DFT code.", "As the Fermi level rises through the gap, the defect's charge goes from +1 to 0. (+1/0) lies 1.06 eV above the valence-band top and 1.16 eV below the conduction-band bottom. No negative state was found to be stable in the gap.", "Counting from the valence-band top, the study from r²SCAN's energies, in the same gap, has (+1/0) at 1.25 eV.", "At a charge of 0, it has 1 B at 1.65 Å and 1 C at 1.65 Å, and one B atom has moved 0.7 Å away from it. At a charge of +1, with one unpaired electron and 55% of the atoms' spin on one C, it has 1 C at 1.60 Å and 2 B at 1.81 Å, and one C atom has moved 0.8 Å away from it."], "on_the_method": {"known_error": "This sort of defect wasn't checked systematically, but donors' levels deeper than 0.1 eV were 0.3 eV from measured ones on average, and anion vacancies' 0.5 eV."}}, "run_times": {"this_property": ["Our DFT code, r²SCAN single point (8 atoms, 128 k-points): 4 s on 4 vCPUs (Intel Xeon).", "Our DFT code, HSE06 single point with band energies (8 atoms, 147 k-points, bands at 1 k-point): 2.6 min on 16 vCPUs (Intel Xeon).", "Our DFT code, r²SCAN single point with band energies (8 atoms, 245 k-points, bands at 4 k-points): 5 s on 4 vCPUs (Intel Xeon).", "Our DFT code, r²SCAN DFPT Γ-point phonons, permittivity and Born charges with their ground state (8 atoms, 200 k-points, 11×11×11 k-mesh for the density and further k-points of its own for the field's response): 18 s on 16 vCPUs (AMD EPYC).", "pydefect, finite-size charge corrections, 15 runs: 2 to 3 s each on 4 vCPUs, summing to 32 s.", "Its runs, timed or not, include those on the perfect crystal, and the semilocal search for the defect's structures."]}}